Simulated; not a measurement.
{"formula": "Ca3Pd7Ga4", "space_group": "C2/m", "property": "relaxed structure and formation energy", "method": {"name": "r²SCAN", "program": "dft", "known_error": "On alloys and other crystals with few anions or none in our tests, it missed measured formation enthalpies by 0.05 eV per atom and volumes by 1.5% on average. Its competing phases and elements may have used any of our builds. Put on one zero, their energies agreed within 0.13 meV per atom in nine of ten, but about one magnetic run in fifty ended in another state."}, "notes": ["A learned potential took the relaxation's first steps, and DFT finished it. No distortion of lower symmetry was looked for, except any that an order of spins or orbitals brings, so the crystal may be unstable against one.", "The hull is built from a list of measured and predicted phases of these elements, in the same method. Most of those were relaxed by a learned potential and then loosely by DFT, which in a few left the potential's cell as it was.", "In our tests the cohesive energies of 22 transition metals missed by 0.4 eV per atom on average, and a compound carries its elements' errors in proportion.", "The states at the Fermi level are averaged over about 0.1 eV.", "A label such as Ca1 counts that element's sites, in the structure's order.", "The formation energy is relative to fcc Ca, fcc Pd (ferromagnetic in r²SCAN, unlike the real metal; the moments lower that metal by about 10 meV per Pd atom) and α-Ga.", "Our list of phases has no other structure of this formula, so none was compared."], "values": {"formation_energy_eV_per_atom": -0.778, "energy_above_hull_meV_per_atom": 37, "cohesive_energy_eV_per_atom": 4.09, "band_gap_eV": 0.0, "states_at_fermi_level_per_eV_per_atom": 0.27, "unenhanced_sommerfeld_coefficient_mJ_per_K2_per_mol_of_atoms": 0.63, "density_g_per_cm3": 7.58, "volume_Å3_per_atom": 17.91, "magnetic_order": "none", "dimensions_of_bonding": 3, "is_polar": false, "nearest_neighbours_Å": {"Pd–Ga": 2.51, "Ca–Ga": 2.96, "Ca–Pd": 3.0}, "neighbours": {"Ca1": "6 Ga (2 at 2.96 and 4 at 3.16 Å) and 10 Pd (2 at 3.27, 4 at 3.32 and 4 at 3.50 Å)", "Ca2": "10 Pd at 3.00 to 3.33 Å and 4 Ga (2 at 3.06 and 2 at 3.09 Å)", "Pd1": "2 Ga at 2.59 Å (180° apart), 6 Pd (4 at 2.99 and 2 at 3.02 Å) and 4 Ca at 3.00 Å [cuboctahedron]", "Pd2 and Pd4": "3 Ga at 2.51 to 2.56 Å, 5 Pd at 2.81 to 3.07 Å and 4 Ca at 3.03 to 3.32 Å", "Pd3": "4 Ga (1 at 2.54, 1 at 2.56 and 2 at 2.60 Å), 3 Pd (1 at 2.81 and 2 at 3.10 Å) and 5 Ca (2 at 3.11, 1 at 3.33 and 2 at 3.50 Å)", "Ga1": "6 Pd (3 at 2.56, 1 at 2.59 and 2 at 2.60 Å) and 3 Ca (1 at 2.96 and 2 at 3.06 Å)", "Ga2": "5 Pd (3 at 2.51, 1 at 2.54 and 1 at 2.55 Å) and 4 Ca (2 at 3.09 and 2 at 3.16 Å)"}, "lowest_mixture_of_other_formulas": [{"formula": "CaPd3Ga2", "space_group": "Imma", "share_of_atoms": 0.714, "formation_energy_eV_per_atom": -0.818, "structure_is_from": "our own calculations"}, {"formula": "Ca2Pd3Ga", "space_group": "R-3m", "share_of_atoms": 0.286, "formation_energy_eV_per_atom": -0.809, "structure_is_from": "Alexandria"}], "energy_above_that_mixture_meV_per_atom": 37}, "structure": {"cell": {"a": 15.701, "b": 4.136, "c": 9.505, "beta": 125.66}, "sites": [["Ca", "2a", 0, 0, 0], ["Ca", "4i", 0.3291, 0, 0.3321], ["Pd", "2c", 0, 0, 0.5], ["Pd", "4i", 0.1611, 0, 0.4229], ["Pd", "4i", 0.3076, 0, 0.9617], ["Pd", "4i", 0.4931, 0, 0.7199], ["Ga", "4i", 0.112, 0, 0.8353], ["Ga", "4i", 0.3342, 0, 0.7227]], "relaxed_in": "r²SCAN", "before_relaxation": {"source": "a calculated one from the Alexandria database", "space_group": "C2/m", "cell": {"a": 15.809, "b": 4.186, "c": 9.556, "beta": 125.46}, "sites": [["Ca", "2a", 0, 0, 0], ["Ca", "4i", 0.3287, 0, 0.3317], ["Pd", "2c", 0, 0, 0.5], ["Pd", "4i", 0.1605, 0, 0.4227], ["Pd", "4i", 0.3084, 0, 0.9627], ["Pd", "4i", 0.4931, 0, 0.7194], ["Ga", "4i", 0.1127, 0, 0.8355], ["Ga", "4i", 0.3342, 0, 0.7231]]}}, "notes_on_the_results": {"notes": ["The relaxed crystal is itself among the listed phases, one from Alexandria.", "No lower state came from starting with parallel spins.", "Its electrons could fill whole bands, but these overlap the next by at least 1.35 eV."]}, "run_times": {"relaxation_and_ground_state": ["The learned potential PET-MAD, first guess at the structure, which DFT may not use (14 atoms): 10 s on 4 vCPUs (Intel Xeon).", "r²SCAN single point, 2 runs (14 atoms): 20 s (40 k-points, spin-polarised) and 30 s (135 k-points, light settings) on 4 vCPUs.", "r²SCAN single point, 3 runs (14 atoms): from 10 s (135 k-points, spin-polarised, light settings) to 11 s (400 k-points) on 16 vCPUs, summing to 31 s.", "r²SCAN relaxation (14 atoms, 160 k-points, 5 steps): 19 s on 16 vCPUs (AMD EPYC).", "r²SCAN single point with band energies (14 atoms, 200 k-points, bands at 258 k-points): 16 s on 16 vCPUs (AMD EPYC).", "Together these used 22 vCPU-minutes."]}}